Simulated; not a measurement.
{"formula": "FeCo4Pt3", "space_group": "Immm", "property": "magnetic moments under pressure", "method": {"name": "r²SCAN, from cells of slightly less and more volume with the shape and atoms relaxed, at 0 K", "program": "dft", "known_error": "In our tests of r²SCAN on three strongly magnetic metals, the net moment's fall with pressure was within 12% of the measured one in two of them, but three times too small in YFe₂, and in 29 crystals whose d ln m/d ln V was 1 or more, another meta-GGA found no magnetic order in half, and typically differed by a factor of two in the rest."}, "notes": ["The values leave out spin–orbit coupling.", "The remaining notes are on the crystal's structure and ground state.", "r²SCAN puts the magnetic metals Cr, Fe and Co too low in energy beside many of their compounds, so one that has been made can seem unstable, most of all where that element is among its competing phases.", "r²SCAN can give a metal moments that are too large, or that the real one lacks, and can choose the wrong order."], "values": {"log_moment_slope_with_log_volume": 0.35, "hydrostatic_bulk_modulus_GPa": 222}, "structure": {"cell": {"a": 3.683, "b": 3.802, "c": 14.714}, "sites": [["Fe", "2a", 0, 0, 0], ["Co", "4i", 0, 0, 0.2513], ["Co", "4j", 0.5, 0, 0.3651], ["Pt", "2c", 0.5, 0.5, 0], ["Pt", "4j", 0.5, 0, 0.1301]], "relaxed_in": "r²SCAN", "starting_structure": "a calculated one from the Alexandria database"}, "ground_state": {"method": "r²SCAN", "program": "dft", "energy_above_hull_meV_per_atom": 42, "magnetic_order": "ferromagnetic"}, "notes_on_the_results": {"notes": ["With 2% less and more volume (steps of 0.02 in ln V), and the shape and atoms relaxed, in the same magnetic order, the pressure changes by +4.67 and −4.21 GPa, which is a bulk modulus of 222 GPa. Each 1% of volume changes a by 0.33%, b by 0.35% and c by 0.31%.", "The integral of the spin density's size, which is 1.69 μB per atom, changes by −0.71% when squeezed and by +0.71% when stretched, so d ln m/d ln V is 0.35. The net moment changes by −0.067 and +0.071 μB per formula unit."]}, "run_times": {"this_property": ["r²SCAN relaxation in a fixed cell, 8 runs (8 atoms, 1,125 k-points, spin-polarised): from 16 s (1 step) to 40 s (4 steps) on 16 vCPUs, summing to 4.3 min."]}}